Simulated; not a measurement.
{"formula": "Sr2CoWO6", "space_group": "P-1", "property": "lattice thermal conductivity", "of": {"temperature_K": 300}, "method": {"name": "harmonic phonons by finite displacements in r²SCAN+U", "program": "Our DFT code for the forces and phonopy 4.13 for the interpolation, with our own scripts for the force constants and sums", "known_error": "In our tests of r²SCAN, 11 of 136 crystals with a measured structure had an imaginary mode, and in 7 crystals whose lowest mode was at 20i to 73i cm⁻¹, VASP's lay within 9 cm⁻¹ of it."}, "notes": ["Wavevectors q are in the reciprocal axes of the conventional cell.", "The values leave out spin–orbit coupling.", "The remaining notes are on the crystal's structure and ground state.", "The crystal's structure is within 0.1 Å of space group C2/m.", "In our tests on oxides, the gap in r²SCAN with a U missed measured ones by 0.5 eV on average, and was about as often too wide as too narrow.", "r²SCAN+U can choose the wrong magnetic order, or give one to a crystal that really has none.", "With a U, an order of the d orbitals can distort a crystal far more than it really does."], "caution": "Some of these results are doubtful; see the notes after them.", "values": {"conductivity_W_per_m_K": null}, "structure": {"cell": {"a": 5.595, "b": 5.601, "c": 5.607, "alpha": 119.5, "beta": 90.37, "gamma": 119.93}, "sites": [["Sr", "2i", 0.2517, 0.4986, 0.7463], ["Co", "1a", 0, 0, 0], ["W", "1f", 0.5, 0, 0.5], ["O", "2i", 0.2243, 0.9924, 0.7031], ["O", "2i", 0.2674, 0.9499, 0.2039], ["O", "2i", 0.2888, 0.5213, 0.2874]], "relaxed_in": "r²SCAN+U (U = 2.3 eV on Co and 3 eV on W)", "starting_structure": "a calculated one from the Materials Project"}, "ground_state": {"method": "r²SCAN+U", "program": "our DFT code", "energy_above_hull_meV_per_atom": 0, "magnetic_order": "antiferromagnetic"}, "notes_on_the_results": {"notes": ["No conductivity was calculated, since the Boltzmann equation needs every phonon to be real.", "There are imaginary modes at 1 of the 8 wavevectors that were calculated. The lowest calculated mode is 43i cm⁻¹ at q = (1/2, 1/2, 1/2). It has 61% of its kinetic energy on O and 39% on Sr. O moves furthest. So the crystal would distort at 0 K, unless zero-point motion prevents it. Heat can make such a structure stable, which harmonic phonons can't show.", "Its d or f orbitals are ordered, and how its modes split depends on which of their states the search found.", "The remaining notes are on the crystal's structure and ground state.", "The crystal's relaxation began in space group I4/m with 10 atoms in the primitive cell, and didn't keep that symmetry."]}, "run_times": {"this_property": ["Our DFT code, r²SCAN+U single point, 151 runs (spin-polarised): from 31 s (20 atoms, 96 k-points) to 2.5 min (40 atoms, 48 k-points) on 16 vCPUs, summing to 3.6 h.", "Our DFT code, PBEsol+U single point, 4 runs (20 atoms, spin-polarised): from 11 s (24 k-points, light settings) to 21 s (32 k-points) on 4 vCPUs (AMD EPYC), summing to 59 s.", "Our DFT code, PBEsol+U search for the lowest filling of the orbitals, 2 runs (20 atoms, 12 k-points, spin-polarised, light settings): 8 to 69 s each on 4 vCPUs (AMD EPYC).", "Our DFT code, PBEsol+U relaxation, 2 runs (20 atoms, spin-polarised): 25 s (32 k-points, 9 steps) and 29 s (168 k-points, 2 steps) on 16 vCPUs (AMD EPYC).", "Our DFT code, PBEsol+U single point with band energies, 2 runs (20 atoms, 168 k-points, spin-polarised): 23 s (bands at 21 k-points) and 43 s (bands at 155 k-points) on 16 vCPUs (AMD EPYC).", "Our DFT code, PBEsol+U DFPT permittivity and Born charges with their ground state (20 atoms, 75 k-points, 144-point k-mesh for the field's response in a reduced basis, spin-polarised): 4.7 min on 16 vCPUs (AMD EPYC).", "phonopy, phonon spectrum and thermal properties from given force constants (10 atoms): 6 s on 4 vCPUs (AMD EPYC).", "phonopy, phonon density of states from given force constants (10 atoms): 3 s on 4 vCPUs (AMD EPYC).", "Together these used 60 vCPU-hours."]}}